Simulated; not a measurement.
{"formula": "Sc2SiS", "space_group": "R-3m", "property": "Seebeck coefficient against doping and temperature", "of": {"carriers": "electrons"}, "method": {"name": "Boltzmann equation at a constant relaxation time, on r²SCAN's bands with spin–orbit coupling", "program": "The DFT code and BoltzTraP2 26.3.1", "known_error": "In our tests on six undoped semimetals at 300 K, it had the wrong sign in four, and missed the measured coefficients by 9 to 177 μV/K. In later tests with the DFT code on ScAs and WSi₂, whose bands overlap by over 1 eV, it had the right signs, and missed their small coefficients by up to 7 μV/K. Our only test on a doped crystal whose bands overlap by over 0.1 eV in r²SCAN was Cu₃SbSe₄, which is really a semiconductor, and there it missed measured coefficients by up to 340 μV/K."}, "notes": ["Each mass is that of one parabolic band with as many electrons and the same conductivity or Seebeck coefficient. Those are of the electrons alone, and count the undoped crystal's own among them.", "The values without an axis are for grains of all orientations side by side.", "While one sign of carrier conducts, the coefficient depends on how the relaxation time changes with energy, and not on its length. The second set of values has scattering in proportion to the density of states, which in doped crystals missed measurements by more, nearly always falling short, and sometimes had the wrong sign. Among undoped semimetals it had the measured sign in CoSi, NbP, NbAs, TaAs and ScAs, but on r²SCAN's bands not in Fe₂VAl.", "Doping only moves the Fermi level in the static crystal's bands, which is crude at 10²¹ per cm³. Phonon drag and polarons are left out, and whether the crystal can be so doped or so heated isn't calculated."], "caution": "Some of these results are doubtful; see the notes after them.", "structure": {"cell": {"a": 3.747, "c": 18.954}, "sites": [["Sc", "6c", 0, 0, 0.2502], ["Si", "3a", 0, 0, 0], ["S", "3b", 0, 0, 0.5]], "relaxed_in": "r²SCAN", "starting_structure": "a guess, made by putting other elements into a known structure and scaling its cell"}, "values": {"net_doping_per_cm3": [1e+18, 1e+19, 1e+20, 1e+21], "seebeck_coefficient_microvolt_per_K": {"300 K": [-5, -5, -5, -7], "600 K": [-11, -11, -12, -14], "900 K": [-16, -16, -17, -20]}, "seebeck_coefficient_with_scattering_by_density_of_states_microvolt_per_K": {"300 K": [-13, -13, -13, -11], "600 K": [-26, -26, -26, -21], "900 K": [-36, -36, -35, -30]}, "seebeck_coefficient_by_axis_microvolt_per_K": {"a": {"300 K": [-2, -2, -3, -5], "600 K": [-6, -6, -6, -10], "900 K": [-8, -8, -9, -13]}, "c": {"300 K": [-15, -15, -15, -14], "600 K": [-30, -30, -30, -27], "900 K": [-44, -44, -43, -40]}}, "conductivity_over_relaxation_time_1e18_per_ohm_m_s": {"300 K": [190, 190, 190, 200], "600 K": [190, 190, 190, 200], "900 K": [190, 190, 200, 210]}, "conductivity_over_relaxation_time_by_axis_1e18_per_ohm_m_s": {"a": {"300 K": [220, 220, 220, 230], "600 K": [220, 220, 220, 230], "900 K": [230, 230, 230, 240]}, "c": {"300 K": [130, 130, 130, 150], "600 K": [130, 130, 130, 150], "900 K": [130, 130, 130, 150]}}, "undoped_seebeck_coefficient_microvolt_per_K": {"300 K": -5, "600 K": -11, "900 K": -16}, "undoped_seebeck_coefficient_with_scattering_by_density_of_states_microvolt_per_K": {"300 K": -13, "600 K": -27, "900 K": -36}, "undoped_seebeck_coefficient_by_axis_microvolt_per_K": {"a": {"300 K": -2, "600 K": -6, "900 K": -8}, "c": {"300 K": -15, "600 K": -30, "900 K": -44}}, "undoped_conductivity_over_relaxation_time_1e18_per_ohm_m_s": {"300 K": 190, "600 K": 190, "900 K": 190}, "undoped_conductivity_over_relaxation_time_by_axis_1e18_per_ohm_m_s": {"a": {"300 K": 220, "600 K": 220, "900 K": 230}, "c": {"300 K": 130, "600 K": 130, "900 K": 130}}, "undoped_carriers_of_each_sign_per_cm3": {"300 K": 1.4e+21, "600 K": 1.5e+21, "900 K": 1.6e+21}, "fermi_level_above_the_conduction_band_bottom_eV": {"300 K": [0.33, 0.34, 0.34, 0.42], "600 K": [0.34, 0.34, 0.35, 0.42], "900 K": [0.35, 0.35, 0.35, 0.43]}, "conductivity_mass_in_electron_masses": {"300 K": [0.34, 0.34, 0.34, 0.38], "600 K": [0.35, 0.35, 0.35, 0.38], "900 K": [0.36, 0.36, 0.37, 0.39]}, "seebeck_mass_in_electron_masses": {"300 K": [0.84, 0.84, 0.84, 0.9], "600 K": [0.9, 0.9, 0.9, 0.91], "900 K": [0.94, 0.94, 0.94, 0.94]}, "highest_power_factor_over_relaxation_time_1e10_W_per_m_K2_s": {"300 K": 1.1, "600 K": 4.0, "900 K": 8.3}, "doping_at_that_power_factor_per_cm3": {"300 K": 1e+21, "600 K": 1e+21, "900 K": 1e+21}, "seebeck_coefficient_at_that_power_factor_microvolt_per_K": {"300 K": -7, "600 K": -14, "900 K": -20}, "overlap_of_these_bands_eV": 1.2}, "ground_state": {"method": "r²SCAN", "program": "dft", "energy_above_hull_meV_per_atom": 81, "magnetic_order": "none"}, "notes_on_the_results": {"notes": ["The undoped crystal's own electrons and holes change the coefficient by 10 μV/K or more up to 10²¹ per cm³ at 300 K, up to 10²¹ at 600 K and up to 10²¹ at 900 K, and the second set's often at heavier doping and lower temperature too. Those values hang on the overlap, and on giving electrons and holes the same relaxation time. r²SCAN can close a real gap. HSE06 gives these bands no gap.", "The bands have an overlap of 1.20 eV, against an overlap of 1.18 eV without spin–orbit coupling. A narrow gap or an overlap can change much with the method, and these results with it.", "Within 0.3 eV of their bottom, the conduction bands have minima at a point near k = (0, 0.51, 0.54) (6 valleys). Here k is in the reciprocal axes of the conventional cell. Valleys with a barrier of under 15 meV between them count as one.", "BoltzTraP2 interpolated the bands from 826 k-points that symmetry leaves distinct, and misses further points in and around the overlap by about 5 meV.", "If the real crystal has a gap, even HSE06 may leave it too narrow or closed, since the structure was relaxed without one, which can move the bonds that set it.", "The undoped values hang on the overlap, and the coefficient above all on the assumption that electrons and holes have the same relaxation time.", "The highest power factor is sought among the dopings of 10¹⁷ to 10²¹ per cm³ that give the coefficient the carriers' own sign, and leave the Fermi level within 0.5 eV of the overlap. At 300, 600 and 900 K it is still rising at one of those limits. At 300, 600 and 900 K its coefficient is under 100 μV/K in size, so the carriers' own conduction of heat would leave a poor thermoelectric.", "The remaining notes are on the crystal's structure and ground state.", "Another structure of this formula, one from Alexandria in space group Cmcm, lies 80 meV per atom below the crystal."]}, "run_times": {"this_property": ["r²SCAN+SOC single point with band energies, 4 runs (4 atoms, 864 k-points): from 7 s (bands at 58 k-points) to 12 s (bands at 263 k-points) on 16 vCPUs (AMD EPYC), summing to 40 s.", "BoltzTraP2, band interpolation and Boltzmann transport (4 atoms, 9 bands, 826 irreducible k-points): 54 s on 4 vCPUs (AMD EPYC).", "BoltzTraP2, band interpolation and search for valleys (4 atoms, 9 bands, 826 irreducible k-points): 44 s on 4 vCPUs (AMD EPYC).", "Together these used 17 vCPU-minutes."]}}